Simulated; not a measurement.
{"formula": "Rb4Au2IBr", "space_group": "P2/m", "property": "spin–orbit splittings at the band edges", "method": {"name": "r²SCAN with spin–orbit coupling", "program": "dft", "known_error": "In our tests on 11 semiconductors with no atom heavier than tellurium, r²SCAN's split-off energies were typically 5% under the measured ones (in Carrier and Wei, arXiv:cond-mat/0403409), while its gaps are usually too narrow, and its spin splittings have had only one test against measurement (Sakano et al., arXiv:1205.3005)."}, "notes": ["The bands, and so the gap, were made self-consistent with spin–orbit coupling, with no atom moved.", "The crystal has an inversion, which with time reversal keeps every level twofold, so no band's spins are split.", "Coordinates of k are in the reciprocal axes of the conventional cell.", "The remaining notes are on the crystal's structure and ground state.", "In our tests on compounds of Rh, Ir, Pd, Pt or Au with oxygen or a halogen, the gap in r²SCAN+rVV10 was typically 30 to 50% narrower than HSE06's, which may itself be too wide."], "values": {"r²SCAN_gap_without_the_coupling_eV": 3.21, "r²SCAN_gap_with_the_coupling_eV": 3.13, "valence_top_at": "zone-boundary point k = (0.5, 0.5, 0)", "conduction_bottom_at": "zone-boundary point k = (0.5, 0.5, 0)", "valence_spin_splitting_meV": 0, "valence_spin_splitting_coefficient_α_eV_Å": 0, "conduction_spin_splitting_meV": 0, "conduction_spin_splitting_coefficient_α_eV_Å": 0}, "structure": {"cell": {"a": 8.528, "b": 4.919, "c": 8.57, "beta": 109.34}, "sites": [["Rb", "2m", 0.2622, 0, 0.7594], ["Rb", "2n", 0.2577, 0.5, 0.2471], ["Au", "1a", 0, 0, 0], ["Au", "1e", 0.5, 0.5, 0], ["I", "1f", 0, 0.5, 0.5], ["Br", "1g", 0.5, 0, 0.5]], "relaxed_in": "r²SCAN+rVV10", "starting_structure": "a calculated one from the Alexandria database"}, "ground_state": {"method": "r²SCAN+rVV10", "program": "dft", "energy_above_hull_meV_per_atom": 67, "magnetic_order": "none"}, "notes_on_the_results": {"notes": ["Without the coupling, neither edge is a threefold level that lies clear of the other bands, so no split-off energy is given."]}, "run_times": {"this_property": ["r²SCAN single point, 2 runs (8 atoms): 15 s (32 k-points) and 30 s (120 k-points) on 4 vCPUs (Intel Xeon).", "r²SCAN single point with band energies, 2 runs (8 atoms, 32 k-points): 24 s (bands at 22 k-points) and 27 s (bands at 69 k-points) on 4 vCPUs (Intel Xeon).", "r²SCAN+SOC single point with band energies (8 atoms, 32 k-points, with a search for the band edges over many further k-points): 18 s on 16 vCPUs (Intel Xeon).", "Together these used 11 vCPU-minutes."]}}